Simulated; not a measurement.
{"formula": "In6IrO12", "space_group": "R-3", "property": "a calculation that gave no result", "of": {"calculation": "a search for hops in a learned potential", "settings": {"ion": "In", "by": "interstitial"}}, "method": {"name": "a search for hops in a learned potential, for the crystal as relaxed in r²SCAN", "program": "UPET 0.3.1, and the DFT code"}, "notes": ["The remaining notes are on the crystal's structure and ground state.", "With spin–orbit coupling a gap in r²SCAN is usually too narrow, so it needn't be nearer the real one than the gap without.", "The magnetic orders were compared without spin–orbit coupling, which is strong on Ir, and can change which is lowest.", "r²SCAN can choose the wrong magnetic order, or give one to a crystal that really has none."], "caution": "The crystal's structure or ground state is in some doubt; see the notes after the results.", "structure": {"cell": {"a": 9.476, "c": 8.977}, "sites": [["In", "18f", 0.0367, 0.2514, 0.6458], ["Ir", "3a", 0, 0, 0], ["O", "18f", 0.0224, 0.2201, 0.3956], ["O", "18f", 0.0252, 0.1834, 0.8849]], "relaxed_in": "r²SCAN", "starting_structure": "a calculated one from the Alexandria database"}, "ground_state": {"method": "r²SCAN", "program": "dft", "energy_above_hull_meV_per_atom": 22, "magnetic_order": "antiferromagnetic"}, "notes_on_the_results": {"notes": ["No barrier is given for interstitial In, since the search in the learned potential failed to reach the saddle of a hop that may decide the barrier. So DFT had no sound path to calculate. The search ran in the learned potential PET-OMat, in a supercell of 76 atoms that repeats every 9.0 Å, with the crystal's lattice held. The interstitial and its saddles were then relaxed again in a cell of 304 atoms (16.2 Å), whose energies are given. The potential has no notion of charge. The interstitial can rest in several forms. Form A is at (0.00, 0.00, 0.26), with 6 O at 2.13 to 2.23 Å, 1 Ir at 2.67 Å and 3 In at 2.83 Å. Form B, which is 0.01 eV higher, is at (0.00, 0.00, 0.50), with 6 O at 2.12 Å and 6 In at 2.90 Å. Form C, which is 1.12 eV higher, is at (0.44, 0.10, 0.48), with 6 O at 2.08 to 2.33 Å, 1 more O at 2.72 Å, 1 Ir at 2.75 Å and 5 In at 2.74 to 3.14 Å. Energies are counted from the interstitial's lowest form. The interstitial's lowest hops are one from form A to form B, of 2.11 Å along c, with its saddle at 1.01 eV; one from form C to form C, of 3.44 Å, at 1.24 eV; one from form B to form C, in which 2 atoms move together, by 2.58 and 2.36 Å, at 1.34 eV (1.66 in the smaller cell); one from form B to form C, in which 2 atoms move together, by 2.58 and 2.16 Å, at 1.37 eV; one from form A to form C, in which 2 atoms move together, by 2.37 and 2.16 Å, at 1.37 eV. Of 25 candidate hops, 12 were followed to a saddle. The search dropped 1 of the 25 beforehand, for lying over about 5 eV halfway or for sliding to another resting place. As the potential relaxes them, without DFT, the hops that it followed to a saddle cross the crystal along c at 1.24 eV, which is at best an upper limit. That figure doesn't count as a value. Halfway along, and roughly relaxed by the potential in the smaller cell, 2 hops whose saddles weren't reached lie at 0.14 eV (though its saddle is probably over 1.22) and 0.52 eV (though its saddle is probably over 1.22). The search broke down there, so that is no result. Every barrier, place, length and energy here, but the perfect crystal's, comes from structures that the learned potential relaxed and DFT didn't. Fixed settings of the search for hops, unless a run says otherwise: BFGS relaxes the defect's forms to 0.015 eV/Å or for 150 steps, whichever comes first. Each hop is first relaxed halfway along, in up to 5 of the roomiest ways past the atoms in between. Only hops that may bear on a barrier, and a few more, get a band, by one of those ways. Another way gets one only if its middle lies below that band's top, so a lower way can be missed. A band starts with 5 to 9 images between its ends, and has springs of 1 eV/Å² and the improved tangent. FIRE moves it to 0.3 eV/Å or for 25 steps, and then, with its top image climbing and looser limits for the others, to 0.04 eV/Å or for 80 steps. A band that passes a resting place is split there. A top image that hasn't settled is then moved on its own, by BFGS. A hop is given up if its ends relax to other places, if over 0.12 eV/Å is left on its top image, or if an atom jumps over 2.2 Å between images. In a larger cell BFGS relaxes each form and saddle to 0.01 eV/Å or for 110 steps, with a saddle kept from moving along its unstable mode, or along its band if none is found. It counts as lost there if its fastest atom's distance to one of its 4 nearest neighbours changes by over 0.3 Å. Any band still running 120 minutes into the search is stopped, and so is any relaxation at 180 minutes. Fixed settings of the denser bands in PET-OMat: up to 12 hops that still have no saddle, and may decide the easiest path or the barrier that was asked for, get such bands from two starts, and keep the lower. Those have 7 to 35 images between their ends, whatever number the run has set, and springs of 5 eV/Å². FIRE moves them whole for up to 250 steps, and only then do their top images climb, by BFGS. They are given up 220 minutes into the search, and in this potential the search's other two limits on time are 180 minutes longer than usual. Within one search, any second potential only recalculates the energies, with no atom moved, and its figures aren't given here.", "The remaining notes are on the crystal's structure and ground state.", "The ground state's band edges weren't searched for again with spin–orbit coupling, so its gap with that may be too wide.", "Without a U, the gap in r²SCAN of a compound with moments on an open d shell can be several times too narrow."]}, "run_times": {"this_calculation": ["The learned potential PET-OMat, relaxations and nudged elastic bands for an interstitial's hops, then single points of the smaller cell in MACE-MPA-0 (77 atoms, at least 12 paths, minima and saddles relaxed again with 305 atoms): 4.2 h on 16 vCPUs (AMD EPYC)."]}}